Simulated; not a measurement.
{"formula": "Sn6PSe3S2", "space_group": "C2/m", "property": "orbital make-up of the electronic states", "method": {"name": "r²SCAN+rVV10, with Löwdin's projections of the states", "program": "our DFT code", "known_error": "In our tests on 61 crystals, our DFT code and VASP agreed within 0.05 eV on a centre and 1 point on a share nine times in ten, but another choice of orbitals often changes a share by 10 to 60% of itself, and typically moves a centre by 0.1 eV, or by 0.3 for an early metal's d and 0.7 for a metal's p."}, "notes": ["Our DFT code projects the states on free atoms' orbitals, made orthogonal by Löwdin's method, and our own script averages over energy, so counts and shares are approximate.", "A shell's centre is the mean energy of the middle 80% of its filled states, over all its element's atoms, and its marks are the means around their 10% and 90% points. Its count includes its share of the bonds, so a formally empty shell has one too.", "Energies are from the Fermi level, and states are counted down to −17 eV. A shell may have gaps between its marks, so its centre is a mean and needn't be a level. Weight in a distant band can pull a mark far out, and the centre too.", "Densities of states are of both spins, and are converged to about 5%, except beside narrow peaks and in dips. Those at the Fermi level are averaged over about 0.1 eV, so beside a steep edge they take in its tail.", "The rest of the states lies in shells that aren't named, such as most elements' outer s, or in no orbital, as between the atoms.", "These states are calculated without spin–orbit coupling, which would split Se 4p and Sn 5p."], "structure": {"cell": {"a": 7.135, "b": 12.358, "c": 7.146, "beta": 109.24}, "sites": [["Sn", "4i", 0.2442, 0, 0.7595], ["Sn", "8j", 0.2404, 0.162, 0.2347], ["P", "2a", 0, 0, 0], ["Se", "2d", 0, 0.5, 0.5], ["Se", "4h", 0, 0.1631, 0.5], ["S", "4g", 0, 0.3304, 0]], "relaxed_in": "r²SCAN+rVV10", "starting_structure": "a calculated one from the Alexandria database"}, "values": {"filled_shells": {"Sn 5s": {"electrons_per_atom": 1.8, "centre_eV": -6.05, "lower_mark_eV": -9.6, "upper_mark_eV": -0.9}, "Sn 5p": {"electrons_per_atom": 1.8, "centre_eV": null, "lower_mark_eV": null, "upper_mark_eV": -1.1}, "P 3p": {"electrons_per_atom": 3.8, "centre_eV": -3.36, "lower_mark_eV": -7.6, "upper_mark_eV": -0.7}, "Se 4p": {"electrons_per_atom": 4.5, "centre_eV": -3.43, "lower_mark_eV": -6.9, "upper_mark_eV": -1.2}, "S 3p": {"electrons_per_atom": 4.6, "centre_eV": -3.67, "lower_mark_eV": -6.9, "upper_mark_eV": -1.3}}, "states_at_the_fermi_level_per_eV_per_atom": 0.27, "mean_states_per_eV_per_atom_in_ranges_from_the_fermi_level": {"−1.5 to 0 eV": 0.4, "−0.3 to 0 eV": 0.32, "0 to 0.3 eV": 0.23, "0 to 1.5 eV": 0.18}, "shares_at_the_fermi_level_percent": {"Sn 5s": 26, "Sn 5p": 24, "Se 4p": 21, "P 3p": 11, "S 3p": 11, "the rest": 6}, "states_at_the_fermi_level_per_eV_per_atom_of_its_element": {"Sn 5s": 0.14, "Sn 5p": 0.13, "P 3p": 0.38, "Se 4p": 0.23, "S 3p": 0.18}}, "ground_state": {"method": "r²SCAN+rVV10", "program": "our DFT code", "energy_above_hull_meV_per_atom": 73, "magnetic_order": "none"}, "notes_on_the_results": {"notes": ["Part of Sn 5p lies far down, among the s bands, which pull its lower mark down to −13.0 eV, and can pull its centre too, which comes out at −4.64 eV, so neither is given as a value.", "Within 1.5 eV of the Fermi level the density of states, per eV and atom and averaged over about 0.1 eV, is highest (0.57) at −0.70 eV. It stays above half of that from −1.58 to −0.03 eV, which reaches beyond those 1.5 eV. Within 1.5 eV of the Fermi level it is lowest (0.010) at +0.60 eV."]}, "run_times": {"this_property": ["Our DFT code, r²SCAN+rVV10 single point with density of states (12 atoms, 6×6×6 k-mesh, 1,210-point k-mesh for the density of states): 54 s on 16 vCPUs (AMD EPYC)."]}}